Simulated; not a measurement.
{"formula": "Pb2SICl", "space_group": "P3m1", "property": "effective masses", "method": {"name": "r²SCAN+rVV10 without spin–orbit coupling or phonons, as the bare bands' conductivity masses, averaged over each edge's carriers at 300 K", "program": "The DFT code and BoltzTraP2 26.3.1", "known_error": "Without spin–orbit coupling, masses in compounds of Tl, Pb, Bi, Po or At can be far off, and in our tests on two lead chalcogenides were about four times the measured ones or more."}, "notes": ["A carrier's mass is the harmonic mean over directions.", "The distance to the next band is the least at one k-point, among the states within 0.1 eV of the edge.", "Spin–orbit coupling on its heavy atoms can change the masses markedly.", "The remaining notes are on the crystal's structure and ground state.", "Without spin–orbit coupling, the gap in r²SCAN+rVV10 of a compound of Pb, Bi or Po can be far wider than the real one, as it is in PbTe and Bi₂Te₃.", "With spin–orbit coupling a gap in r²SCAN+rVV10 is usually too narrow, so it needn't be nearer the real one than the gap without."], "structure": {"cell": {"a": 4.851, "c": 7.911}, "sites": [["Pb", "1a", 0, 0, 0], ["Pb", "1b", "1/3", "2/3", 0.4494], ["S", "1a", 0, 0, 0.3434], ["I", "1c", "2/3", "1/3", 0.7283], ["Cl", "1b", "1/3", "2/3", 0.0697]], "relaxed_in": "r²SCAN+rVV10", "starting_structure": "a calculated one from the Alexandria database"}, "values": {"electron_mass_mₑ": 0.4, "electron_masses_by_direction_mₑ": {"in the ab plane": 0.53, "along c": 0.27}, "electron_density_of_states_mass_mₑ": 0.39, "effective_density_of_conduction_states_at_300_K_per_cm3": 6.2e+18, "conduction_bottom_at": "A", "distance_to_the_next_conduction_band_eV": 0.4, "hole_mass_mₑ": 1.2, "hole_masses_by_direction_mₑ": {"in the ab plane": 1.2, "along c": 1.3}, "hole_density_of_states_mass_mₑ": 1.8, "effective_density_of_valence_states_at_300_K_per_cm3": 6e+19, "valence_top_at": "H", "distance_to_the_next_valence_band_eV": 0.9}, "ground_state": {"method": "r²SCAN+rVV10", "program": "dft", "energy_above_hull_meV_per_atom": 76, "magnetic_order": "none"}, "run_times": {"this_property": ["r²SCAN+rVV10 single point with band energies, 2 runs (5 atoms, 75 k-points): 7 s (bands at 31 k-points) and 13 s (bands at 54 k-points) on 4 vCPUs (Intel Xeon).", "r²SCAN+rVV10 single point with band energies, 4 runs (5 atoms, 75 k-points): from 7 s (bands at 278 k-points) to 13 s (bands at 213 k-points) on 16 vCPUs, summing to 36 s.", "BoltzTraP2, band interpolation and Boltzmann transport (5 atoms, 5 bands, 536 irreducible k-points): 25 s on 4 vCPUs (AMD EPYC).", "Together these used 13 vCPU-minutes."]}}